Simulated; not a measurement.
{"formula": "YZn3Al", "space_group": "I4mm", "property": "orbital make-up of the electronic states", "method": {"name": "r²SCAN, with Löwdin's projections of the states", "program": "our DFT code", "known_error": "In our tests on 61 crystals, our DFT code and VASP agreed within 0.05 eV on a centre and 1 point on a share nine times in ten, but another choice of orbitals often changes a share by 10 to 60% of itself, and typically moves a centre by 0.1 eV, or by 0.3 for an early metal's d and 0.7 for a metal's p."}, "notes": ["Our DFT code projects the states on free atoms' orbitals, made orthogonal by Löwdin's method, and our own script averages over energy, so counts and shares are approximate.", "A shell's centre is the mean energy of the middle 80% of its filled states, over all its element's atoms, and its marks are the means around their 10% and 90% points. Its count includes its share of the bonds, so a formally empty shell has one too.", "In our tests against measurement (in arXiv:1505.05245 and arXiv:2007.11150), r²SCAN put the d states of Zn and Cd 1.6 to 3.2 eV too high.", "Energies are from the Fermi level, and states are counted down to −17 eV. A shell may have gaps between its marks, so its centre is a mean and needn't be a level. Weight in a distant band can pull a mark far out, and the centre too.", "Densities of states are of both spins, and are converged to about 5%, except beside narrow peaks and in dips. Those at the Fermi level are averaged over about 0.1 eV, so beside a steep edge they take in its tail.", "The rest of the states lies in shells that aren't named, such as most elements' outer s, or in no orbital, as between the atoms. Most metals' empty p shells aren't projected on, so their neighbours' counts and shares take in part of that weight.", "The d shell of Y is wide enough to take in part of the neighbours' states, so its weight in the filled states and at the Fermi level can be too high."], "structure": {"cell": {"a": 4.155, "c": 10.46}, "sites": [["Y", "2a", 0, 0, 0], ["Zn", "2a", 0, 0, 0.3852], ["Zn", "4b", 0, 0.5, 0.2539], ["Al", "2a", 0, 0, 0.6167]], "relaxed_in": "r²SCAN", "starting_structure": "a calculated one from the Alexandria database"}, "values": {"filled_shells": {"Y 4d": {"electrons_per_atom": 2.5, "centre_eV": -1.91, "lower_mark_eV": -6.1, "upper_mark_eV": -0.3}, "Zn 3d": {"electrons_per_atom": 9.9, "centre_eV": -7.49, "lower_mark_eV": -8.0, "upper_mark_eV": -7.0}, "Al 3p": {"electrons_per_atom": 3.2, "centre_eV": -2.7, "lower_mark_eV": -6.7, "upper_mark_eV": -0.6}}, "states_at_the_fermi_level_per_eV_per_atom": 0.33, "mean_states_per_eV_per_atom_in_ranges_from_the_fermi_level": {"−1.5 to 0 eV": 0.5, "−0.3 to 0 eV": 0.4, "0 to 0.3 eV": 0.3, "0 to 1.5 eV": 0.24}, "shares_at_the_fermi_level_percent": {"Y 4d": 49, "Al 3p": 17, "Zn 3d": 2, "the rest": 33}, "states_at_the_fermi_level_per_eV_per_atom_of_its_element": {"Y 4d": 0.8, "Zn 3d": 0.01, "Al 3p": 0.28}}, "ground_state": {"method": "r²SCAN", "program": "our DFT code", "energy_above_hull_meV_per_atom": 29, "magnetic_order": "none"}, "notes_on_the_results": {"notes": ["Within 1.5 eV of the Fermi level the density of states, per eV and atom and averaged over about 0.1 eV, is highest (0.58) at −1.00 eV. It stays above half of that from −2.58 to +0.38 eV, which reaches beyond those 1.5 eV. Within 1.5 eV of the Fermi level it is lowest (0.15) at +1.05 eV."]}, "run_times": {"this_property": ["Our DFT code, r²SCAN single point with density of states (5 atoms, 9×9×9 k-mesh, 17×17×17 k-mesh for the density of states): 47 s on 4 vCPUs (AMD EPYC)."]}}